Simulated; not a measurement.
{"formula": "K2NiNp3O12", "space_group": "P-1", "property": "Bader charges", "method": {"name": "r²SCAN+U (U = 2.4 eV on Ni and 1 eV on Np), with Bader's analysis of the density", "program": "our DFT code", "known_error": "In our tests on over 100 crystals, our DFT code's and VASP's mean charges of an element differed by 0.01 e in the median, and by about 0.3 e at most, in perchlorates, where our DFT code's match a calculation with all the electrons."}, "notes": ["Sites are numbered by element in the order of the structure's list, and are given only where an element's atoms differ by 0.05 e or more.", "A Bader charge is not an oxidation state: in a salt it's usually smaller, and in an alloy it also counts how the atoms share the space.", "Our own script averages the atoms' charges, and gives any maximum of the density on a bond between two like atoms of a non-metal or metalloid to those atoms.", "The values leave out spin–orbit coupling.", "The remaining notes are on the crystal's structure and ground state.", "The ground state's moments on neptunium are the spins alone, without the orbital moments that spin–orbit coupling brings. The real moments on neptunium, and their order, may be quite different, or they may vanish.", "In our tests on oxides, the gap in r²SCAN with a U missed measured ones by 0.5 eV on average, and was about as often too wide as too narrow.", "With spin–orbit coupling a gap in r²SCAN+U is usually too narrow, so it needn't be nearer the real one than the gap without.", "r²SCAN+U can choose the wrong magnetic order, or give one to a crystal that really has none.", "With a U, an order of the d orbitals can distort a crystal far more than it really does."], "caution": "The crystal's structure or ground state is in some doubt; see the notes after the results.", "values": {"mean_charges_e": {"K": 0.92, "Ni": 1.44, "Np": 2.93, "O": -1.01}, "charges_of_unlike_sites_e": {"Np1": 2.97, "Np2": 2.97, "Np3": 2.85, "O1": -0.93, "O2": -0.94, "O3": -1.02, "O4": -1.03, "O5": -1.02, "O6": -1.1}, "mean_basin_volumes_Å3": {"K": 22.6, "Ni": 8.6, "Np": 13.8, "O": 16.1}}, "structure": {"cell": {"a": 7.315, "b": 7.367, "c": 7.412, "alpha": 64.94, "beta": 65, "gamma": 65}, "sites": [["K", "2i", 0.4917, 0.672, 0.6992], ["Ni", "1a", 0, 0, 0], ["Np", "1b", 0, 0, 0.5], ["Np", "1c", 0, 0.5, 0], ["Np", "1d", 0.5, 0, 0], ["O", "2i", 0.0532, 0.0602, 0.6888], ["O", "2i", 0.0681, 0.6867, 0.0525], ["O", "2i", 0.0731, 0.6623, 0.7006], ["O", "2i", 0.3023, 0.9371, 0.3481], ["O", "2i", 0.3097, 0.9504, 0.9303], ["O", "2i", 0.3363, 0.3138, 0.947]], "relaxed_in": "r²SCAN+U (U = 2.4 eV on Ni and 1 eV on Np)", "starting_structure": "a calculated one from the Alexandria database"}, "ground_state": {"method": "r²SCAN+U", "program": "our DFT code", "energy_above_hull_meV_per_atom": 91, "magnetic_order": "ferromagnetic"}, "notes_on_the_results": {"notes": ["The basins leave out 8% of the cell, where the density is under 0.001 electrons per bohr³.", "The remaining notes are on the crystal's structure and ground state.", "The crystal's relaxation moved far from the starting structure.", "The crystal's relaxation began in space group R-3m with 18 atoms in the primitive cell, and didn't keep that symmetry."]}, "run_times": {"this_property": ["Our DFT code, r²SCAN+U single point with Bader charges (18 atoms, 144 k-points, spin-polarised): 2.3 min on 16 vCPUs (Intel Xeon)."]}}